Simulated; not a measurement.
{"formula": "Na2MgAlF7", "space_group": "Imma", "property": "Seebeck coefficient against doping and temperature", "of": {"carriers": "electrons"}, "method": {"name": "Boltzmann equation at a constant relaxation time, on r²SCAN's bands with spin–orbit coupling", "program": "The DFT code and BoltzTraP2 26.3.1", "known_error": "In our only tests with gaps over 1 eV in r²SCAN, on three oxides and TiCoSb, whose gaps reach 2.2 eV, it fell short of all 14 measured coefficients, typically by a third."}, "notes": ["BoltzTraP2 interpolated the bands from 88 k-points that symmetry leaves distinct, and misses further points near the edges by about 2 meV.", "Each mass is that of one parabolic band with as many electrons and the same conductivity or Seebeck coefficient.", "The values without an axis are for grains of all orientations side by side.", "While one sign of carrier conducts, the coefficient depends on how the relaxation time changes with energy, and not on its length. The second set of values has scattering in proportion to the density of states, which in doped crystals missed measurements by more, nearly always falling short, and sometimes had the wrong sign.", "The highest power factor is sought among the dopings of 10¹⁷ to 10²¹ per cm³ that give the coefficient the carriers' own sign, and leave the Fermi level within 0.5 eV of the gap.", "Doping only moves the Fermi level in the static crystal's bands, which is crude at 10²¹ per cm³. Phonon drag and polarons are left out, and whether the crystal can be so doped or so heated isn't calculated.", "The remaining notes are on the crystal's structure and ground state.", "The gap of a halide in r²SCAN is typically 25 to 35% too narrow, by our tests."], "caution": "Some of these results are doubtful; see the notes after them.", "values": {"net_doping_per_cm3": [1e+18, 1e+19, 1e+20, 1e+21], "seebeck_coefficient_microvolt_per_K": {"300 K": [-422, -230, -77, null], "600 K": [-512, -316, -138, null], "900 K": [-565, -368, -181, null]}, "seebeck_coefficient_with_scattering_by_density_of_states_microvolt_per_K": {"300 K": [-374, -187, -53, null], "600 K": [-465, -270, -102, null], "900 K": [-518, -321, -141, null]}, "seebeck_coefficient_by_axis_microvolt_per_K": {"a": {"300 K": [-422, -230, -77, null], "600 K": [-512, -316, -138, null], "900 K": [-565, -368, -181, null]}, "b": {"300 K": [-422, -230, -78, null], "600 K": [-512, -316, -137, null], "900 K": [-565, -368, -181, null]}, "c": {"300 K": [-422, -230, -78, null], "600 K": [-512, -316, -138, null], "900 K": [-565, -368, -181, null]}}, "conductivity_over_relaxation_time_1e18_per_ohm_m_s": {"300 K": [0.049, 0.48, 4.8, null], "600 K": [0.048, 0.48, 4.7, null], "900 K": [0.047, 0.47, 4.7, null]}, "conductivity_over_relaxation_time_by_axis_1e18_per_ohm_m_s": {"a": {"300 K": [0.048, 0.48, 4.7, null], "600 K": [0.047, 0.47, 4.7, null], "900 K": [0.047, 0.47, 4.6, null]}, "b": {"300 K": [0.049, 0.49, 4.8, null], "600 K": [0.048, 0.48, 4.7, null], "900 K": [0.047, 0.47, 4.7, null]}, "c": {"300 K": [0.049, 0.49, 4.8, null], "600 K": [0.048, 0.48, 4.7, null], "900 K": [0.047, 0.47, 4.7, null]}}, "fermi_level_above_the_conduction_band_bottom_eV": {"300 K": [-0.06, 0.01, 0.13, null], "600 K": [-0.18, -0.05, 0.12, null], "900 K": [-0.31, -0.13, 0.09, null]}, "conductivity_mass_in_electron_masses": {"300 K": [0.58, 0.58, 0.59, null], "600 K": [0.59, 0.59, 0.6, null], "900 K": [0.6, 0.6, 0.6, null]}, "seebeck_mass_in_electron_masses": {"300 K": [0.57, 0.58, 0.58, null], "600 K": [0.58, 0.58, 0.58, null], "900 K": [0.58, 0.58, 0.58, null]}, "highest_power_factor_over_relaxation_time_1e10_W_per_m_K2_s": {"300 K": 3.2, "600 K": 8.9, "900 K": 16}, "doping_at_that_power_factor_per_cm3": {"300 K": 4e+19, "600 K": 1e+20, "900 K": 2e+20}, "seebeck_coefficient_at_that_power_factor_microvolt_per_K": {"300 K": -131, "600 K": -130, "900 K": -133}, "gap_of_these_bands_eV": 7.83}, "structure": {"cell": {"a": 7.027, "b": 9.977, "c": 7.299}, "sites": [["Na", "4a", 0, 0, 0], ["Na", "4c", 0.25, 0.25, 0.25], ["Mg", "4d", 0.25, 0.25, 0.75], ["Al", "4b", 0, 0, 0.5], ["F", "4e", 0, 0.25, 0.8638], ["F", "8h", 0, 0.0867, 0.2784], ["F", "16j", 0.186, 0.1125, 0.569]], "relaxed_in": "r²SCAN", "starting_structure": "a measured one from the Crystallography Open Database"}, "ground_state": {"method": "r²SCAN", "program": "dft", "energy_above_hull_meV_per_atom": 0, "magnetic_order": "none"}, "notes_on_the_results": {"notes": ["The bands have a gap of 7.83 eV, against a gap of 7.83 eV without spin–orbit coupling.", "Within 0.3 eV of their bottom, the conduction bands have minima at Γ (one valley).", "A null Seebeck coefficient at one doping is where the Fermi level would lie over 0.5 eV beyond the gap, which wasn't calculated."]}, "run_times": {"this_property": ["r²SCAN+SOC single point with band energies, 3 runs (22 atoms, 48 k-points): from 13 s (bands at 25 k-points) to 29 s (bands at 69 k-points) on 16 vCPUs (AMD EPYC), summing to 59 s.", "BoltzTraP2, band interpolation and Boltzmann transport (22 atoms, 23 bands, 88 irreducible k-points): 9 s on 4 vCPUs (AMD EPYC).", "BoltzTraP2, band interpolation and search for valleys (22 atoms, 23 bands, 88 irreducible k-points): 3 s on 4 vCPUs (Intel Xeon).", "Together these used 17 vCPU-minutes."]}}